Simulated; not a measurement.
{"formula": "MgMnO2", "space_group": "R-3m", "property": "refractive index and optical absorption", "method": {"name": "r²SCAN+U by independent particles, moved to HSE06's gap, without excitons, local fields, phonons or spin–orbit coupling", "program": "dft", "known_error": "We have no test on magnets, and in our tests on 54 other crystals with direct gaps over 1.2 eV, it missed the refractive index measured below the gap by 3% on average."}, "notes": ["In a magnet one shift for all transitions is crude, and those within an ion's own shell, which colour many such crystals, are missing. Its magnetic order, with its orbitals, has less symmetry than the given structure, and so adds to any difference between polarisations. Domains, or warmth, would average that part out.", "The onsets share the error of HSE06's gap. In our tests on eight chalcogenides of divalent manganese, HSE06 missed the measured gap by 0.3 eV on average, and was about 1 eV too narrow in the one oxide.", "The remaining notes are on the crystal's structure and ground state.", "In our tests on oxides of divalent Mn or Ni, the gap in r²SCAN with a U was mostly too narrow, by up to 1.8 eV.", "r²SCAN+U can choose the wrong magnetic order, or give one to a crystal that really has none."], "caution": "Some of these results are doubtful; see the notes after them.", "structure": {"cell": {"a": 3.049, "c": 15.12}, "sites": [["Mg", "3a", 0, 0, 0], ["Mn", "3b", 0, 0, 0.5], ["O", "6c", 0, 0, 0.2553]], "relaxed_in": "r²SCAN+U (U = 1.7 eV on Mn)", "starting_structure": "a calculated one from the Alexandria database"}, "values": {"refractive_index_at_long_wavelengths": 1.89, "electronic_permittivity": 3.56, "refractive_index_at_589_nm": 1.92, "refractive_index_at_589_nm_by_polarisation": {"across c": 1.91, "along c": 1.93}, "birefringence_at_long_wavelengths": 0.013, "birefringence_at_589_nm": 0.016, "abbe_number": 38, "onset_of_direct_absorption_at_1_per_μm_eV": 4.5, "onset_above_band_gap_eV": 0.9, "onset_of_direct_absorption_at_10_per_μm_eV": 5.21, "direct_absorption_at_589_nm_per_μm": 0, "efficiency_of_an_ideal_solar_cell_0.5_μm_thick_by_direct_absorption_percent": 0.0}, "ground_state": {"method": "r²SCAN+U", "program": "dft", "energy_above_hull_meV_per_atom": 18, "magnetic_order": "antiferromagnetic"}, "notes_on_the_results": {"notes": ["Every transition is moved up by 0.84 eV, which makes the least direct gap 3.60 eV, as in HSE06. That is also its band gap.", "The transition across r²SCAN+U's least direct gap is forbidden or nearly so: its Kane energy 2|p|²/m is under 0.01 eV. The first transition at that point whose mean Kane energy is 1 eV or more lies 1.94 eV higher.", "Direct absorption that is under 1 per μm, but can still matter in a thick piece, begins at the least direct gap of 3.60 eV.", "Some polarisation reaches 1 per μm at 4.40 eV, and at 4.58 eV all of them do, a spread of 0.18 eV. By axis, it is first reached at 4.55 eV across c and 4.43 eV along c.", "Up to 11 eV, the mean ε₂, smoothed, has peaks of 4.3 at 8.2 eV and 3.9 at 9.7 eV.", "The order of its spins splits polarisations that the given structure makes alike, so the spread of the onsets is unsure, and the birefringence may owe something to that order.", "The remaining notes are on the crystal's structure and ground state.", "A non-collinear magnetic order, of which none was calculated, is likely to be lower.", "In its magnetic order, a distortion shifts atoms by up to 0.03 Å, which is averaged out in the structure that is given."]}, "run_times": {"this_property": ["HSE06 single point with band energies (16 atoms, 40 k-points, bands at 6 k-points, spin-polarised): 28 s on 16 vCPUs (AMD EPYC).", "r²SCAN+U single point with independent-particle optics, 2 runs (16 atoms, 216 k-points, spin-polarised): 30 s (1 k-point for the optics, 44 empty bands) and 13 min (60 empty bands) on 16 vCPUs (AMD EPYC).", "Together these used 3.8 vCPU-hours."]}}